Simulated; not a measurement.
{"defect": "Fe in place of Si", "place": "2.1 Å into the Si₀.₇₅Ge₀.₂₅ from interface 1, the (001) interface of Si₀.₇₅Ge₀.₂₅ under Si", "stack": "Si₀.₇₅Ge₀.₂₅ on Si(001)", "series": ["an impurity on one Si site of Si₀.₇₅Ge₀.₂₅ (at atom Si102) in a stack of Si₀.₇₅Ge₀.₂₅ on Si(001), by its element"], "model": "The clean cell has 240 atoms and is 12.2 × 12.2 Å in the plane. It repeats 17 Å of Si₀.₇₅Ge₀.₂₅ and 16 Å of Si, with no vacuum. The cell is a coherent (001) superlattice of 17 Å of Si₀.₇₅Ge₀.₂₅ and 16 Å of Si, with Si's r²SCAN lattice constant in the plane (a = 5.444 Å). The Si₀.₇₅Ge₀.₂₅ is compressed by 0.9%. The alloy is quasi-random, with nearly its mean composition in each plane, and its band edges are those of a small cell that was chosen to match larger random ones'. It was built from the ideal lattices, and r²SCAN relaxed its atoms and, with the alloy ordered, its period.", "method": "Plane-wave PAW DFT in our DFT code, with waves that fade out about a cutoff of 510 eV and end at 561, the one k-point (¼, ¼, ¼) and 0.01 eV of Gaussian smearing. The meta-GGA r²SCAN and the screened hybrid HSE06 each relaxed all the atoms, at a fixed lattice. The learned potential PET-MAD, which knows no charge, relaxed 46 starts near this site and proposed 10 forms. Rough neutral single points, and then the relaxed states' orbitals, suggested which charges could be stable with the Fermi level between about -0.2 and 1.1 eV on HSE06's scale below. No charge past ±4 was tried, nor past ±2 in a cell that differs from the clean one only by an O atom or an added H. r²SCAN relaxed the likeliest forms, and some that were built by rule, with the charge +4, +3, +2, +1, 0, −1, −2, −3 or −4. In each charge that it held, it also relaxed any new form among the lowest two that another learned potential found from those forms and 32 or more distortions. That search had two rounds, whose starts and forms are counted together, repeats included. The second had more and other distortions, and handed up to twice as many forms to r²SCAN. HSE06 relaxed the lowest of them and further starts, with the charge +2, +1, 0, −1, −2 or −3. Each charge's lowest state was then solved again, in every functional, with a free spin and a search for lower electronic states. A charge counts only if it stays at the defect. Its periodic images are removed by this study's own solution of Komsa and Pasquarello's model, with a Gaussian charge and a fitted dipole between layers of calculated permittivity, lined up at the far atoms. As a check, HSE06 relaxed each state again in a cell of twice the area, without that search. A layer's band edges are calculated apart, in the same functional on a k-mesh, and lined up by the potential at its inner atoms. They are the bulk material's, and lack a thin layer's confinement, though a monolayer's are those of the lone sheet. A crystal's have r²SCAN's shift from spin–orbit coupling, which nothing else has, and a glass's lie in the tails of its bands. No energy has vibrations or temperature.", "known_errors": "Against 10 measured levels of dangling bonds at Si and SiC under SiO₂, HSE06 was 0.58 eV off on average (28% of the gap). That failed our check, as it did no better between like cases than predicting no change. On Si its +1/0 levels were on average 0.31 eV too low (28%), and its 0/−1 levels 0.13 eV too high (12%). On SiC those of a C adatom over a second-layer C, which may not be the measured centre, were 2.01 eV too high (62%). Against 46 measured levels of main-group defects in bulk crystals, placed in the middle of such stacks' channels, HSE06 gave a value for 43, and was 0.13 eV off on average (7% of the gap). That missed our marks, but beat predicting no change between like cases. Against 24 measured levels of transition metals placed likewise, HSE06 was 0.18 eV off on average (13% of the gap). That passed our check. Against 7 measured valence offsets of heterojunctions, HSE06 was 0.12 eV off on average (23% of their size). That missed our marks, but beat predicting no change between like cases. HSE06's isotropic hyperfine couplings were a median of 22% from 9 measured ones. That missed our marks, but beat predicting no change between like cases. This stack's HSE06 barrier for holes from Si₀.₇₅Ge₀.₂₅ into Si, as a mean over its interfaces, is 0.04 eV (21%) over the median of 4 laboratories' measurements. A 4×4 k-mesh moved r²SCAN's formation energies of seven defects by up to 0.03 eV (about 1%) in a stack on Si that is 12 Å wide, and a Si vacancy's by 0.18 eV (about 5%) in one of 11 Å. The search for forms had one round unless the method says two, and it can miss a lower one, above all in a glass. After one round, a harder search put some charge over 0.1 eV lower in r²SCAN in 18 of 70 random defects, by 0.55 eV on average (19% of those formation energies) and up to 1.3. After two, a third round did so in 8 of 50 others, by 0.47 eV on average (23% of those formation energies) and up to 1.0. A state with fewer than two unpaired electrons had our DFT code's light search for lower electronic states, and its standard one lowered none of 180 such states. In 139 defects, VASP's r²SCAN levels on the same structures differed by 0.02 eV on average (0.8% of the first layer's HSE06 gap).", "notes": ["At a level outside the gap of Si₀.₇₅Ge₀.₂₅, one of the two charges would in time give its carrier to those bands. It stays at the defect here, since this thin cell's gap is wider or its own atoms hold it.", "In HISS charge +1 and 0 has another spin than in HSE06.", "In r²SCAN charge 0 has another spin than in HSE06."], "conventions": "Edges, levels and orbitals count from each functional's own valence edge of Si₀.₇₅Ge₀.₂₅, where that layer comes nearest to the defect. A formation energy has the Fermi level there, and exchanges atoms with bcc Fe and Si. A solid element has its r²SCAN structure, a dense k-mesh, and no spin unless it's Cr, Mn, Fe, Co or Ni. A hybrid's energy for a metal is a doubtful zero, as the program often warned there of an unstable state, and its search lowered Co and Ni by 0.1 to 0.3 eV an atom. Atoms keep their numbers in the clean stack. The near atoms' places count from the defect's centre, with z across the layers. Each is at its periodic image nearest that, so a bond may cross the cell's edge. An IAO charge is an atom's charge in our DFT code's intrinsic atomic orbitals. A distortion includes any shift of whole layers against each other, which so small a cell can exaggerate.", "the_site_in_the_clean_stack_in_HSE06": {"atoms": [{"atom": "Si102", "bonds_angstrom": ["Si 2.354", "Si 2.360", "Si 2.360", "Si 2.360"], "bond_angles_degrees": [107.9, 108.9, 109.3, 110.1, 110.3, 110.4], "iao_charge": 0.0}]}, "band_edges_eV": {"HSE06": {"Si₀.₇₅Ge₀.₂₅": {"valence": 0.0, "conduction": 0.91}, "Si": {"valence": -0.26, "conduction": 0.86}}, "HISS": {"Si₀.₇₅Ge₀.₂₅": {"valence": 0.0, "conduction": 1.17}, "Si": {"valence": -0.28, "conduction": 1.12}}, "TASK": {"Si₀.₇₅Ge₀.₂₅": {"valence": 0.0, "conduction": 0.83}, "Si": {"valence": -0.25, "conduction": 0.76}}, "r²SCAN": {"Si₀.₇₅Ge₀.₂₅": {"valence": 0.0, "conduction": 0.57}, "Si": {"valence": -0.24, "conduction": 0.52}}, "G₀W₀ from HSE06, in the bulk crystal, on HSE06's scale, with no like correction to the defect's levels": {"known_error": "G₀W₀'s edges aren't shown to be better than the hybrids'. It has no vertex terms or vibrations, its gap of Si is 1.41 eV, or 26% over the 1.12 measured at room temperature, and a start from r²SCAN made seven crystals' gaps 6 to 15% narrower.", "Si₀.₇₅Ge₀.₂₅": {"valence": -0.55, "conduction": 0.62}, "Si": {"valence": -0.81, "conduction": 0.6}}}, "lowest held charges as the Fermi level rises through the gap of Si₀.₇₅Ge₀.₂₅": {"HSE06": ["0", "−1", "−2"], "HISS": ["0", "−1", "−2"], "TASK": ["0", "−1"], "r²SCAN": ["0", "−1"]}, "charge_transition_levels": [{"charges": "+1/0", "eV": {"HSE06": -0.11, "HISS": -0.04}, "against Si₀.₇₅Ge₀.₂₅": {"under the valence edge": ["HSE06", "HISS"]}, "in_HSE06": {"both_charges_can_be_the_lowest": true, "mass_weighted_distortion_angstrom_root_u": 1.7, "from the edges of Si₀.₇₅Ge₀.₂₅, eV": {"over_valence": -0.11, "under_conduction": 1.03}, "from the edges of Si, eV": {"over_valence": 0.15, "under_conduction": 0.98}, "at the fixed atoms of charge +1": {"vertical_level_eV": -0.09, "relaxation_energy_eV": 0.02}, "eV in a cell of twice the area": -0.11}}, {"charges": "0/−1", "eV": {"HSE06": 0.2, "HISS": 0.29, "TASK": 0.07, "r²SCAN": 0.23}, "against Si₀.₇₅Ge₀.₂₅": {"in the gap": ["HSE06", "HISS", "TASK", "r²SCAN"]}, "in_HSE06": {"both_charges_can_be_the_lowest": true, "mass_weighted_distortion_angstrom_root_u": 1.5, "from the edges of Si₀.₇₅Ge₀.₂₅, eV": {"over_valence": 0.2, "under_conduction": 0.71}, "from the edges of Si, eV": {"over_valence": 0.46, "under_conduction": 0.67}, "at the fixed atoms of charge 0": {"vertical_level_eV": 0.28, "relaxation_energy_eV": 0.08}, "eV in a cell of twice the area": 0.19}}, {"charges": "−1/−2", "eV": {"HSE06": 0.87, "HISS": 0.96, "TASK": 0.98, "r²SCAN": 0.7}, "against Si₀.₇₅Ge₀.₂₅": {"in the gap": ["HSE06", "HISS"], "over the conduction edge": ["TASK", "r²SCAN"]}, "in_HSE06": {"both_charges_can_be_the_lowest": true, "mass_weighted_distortion_angstrom_root_u": 0.6, "from the edges of Si₀.₇₅Ge₀.₂₅, eV": {"over_valence": 0.87, "under_conduction": 0.04}, "from the edges of Si, eV": {"over_valence": 1.14, "under_conduction": -0.01}, "at the fixed atoms of charge −2": {"vertical_level_eV": 0.84, "relaxation_energy_eV": 0.04}, "eV in a cell of twice the area": 0.88}}], "U = E(q+1) + E(q−1) − 2E(q), in eV, by q": {"0": {"HSE06": 0.31, "HISS": 0.33}, "−1": {"HSE06": 0.68, "HISS": 0.67, "TASK": 0.91, "r²SCAN": 0.47}}, "charge_states": [{"charge": "+1", "formation_energy_eV": {"HSE06": 2.66, "HISS": 2.63}, "in_HSE06": {"net_spin_moment_mu_B": 3, "atoms": [{"atom": "Fe241", "bonds_angstrom": {"Si112": 2.406, "Si117": 2.41, "Si97": 2.41, "Si92": 2.414}, "bond_angles_degrees": [102.5, 104.7, 111.7, 112.1, 113.0, 113.2], "iao_charge": 0.89}], "new_bonds_angstrom": {"Si92–Fe241": 2.41, "Si97–Fe241": 2.41, "Si112–Fe241": 2.41, "Si117–Fe241": 2.41}, "largest_move_of_a_host_atom_angstrom": {"within 5 Å": 0.12, "beyond": 0.04}, "hirshfeld_spins": {"Fe241": 3.28}, "hyperfine_couplings_MHz": [{"atom": "Fe241", "isotope": "Fe-57", "isotropic": -13.9, "principal_values": [-14.9, -13.6, -13.0]}, {"atom": "Si117", "isotope": "Si-29", "isotropic": 5.9, "principal_values": [2.2, 3.7, 11.7]}, {"atom": "Si130", "isotope": "Si-29", "isotropic": -4.8, "principal_values": [-6.6, -4.0, -3.8]}, {"atom": "Ge106", "isotope": "Ge-73", "isotropic": -1.9, "principal_values": [-2.4, -1.9, -1.4]}], "localised_orbitals": [{"eV": -0.02, "spin": "up", "filling": 0.0, "share_on_the_near_atoms": 0.6, "largest_shares": {"Fe241": 0.13, "Si92": 0.1, "Si97": 0.08, "Si117": 0.06}}, {"eV": 0.02, "spin": "up", "filling": 0.0, "share_on_the_near_atoms": 0.59, "largest_shares": {"Fe241": 0.13, "Si117": 0.1, "Si112": 0.09, "Si97": 0.05}}, {"eV": 0.72, "spin": "down", "filling": 0.0, "share_on_the_near_atoms": 0.72, "largest_shares": {"Fe241": 0.35, "Si97": 0.08, "Si92": 0.06}}], "included_correction_for_periodic_images_eV": 0.05, "near_atoms_angstrom": {"Fe241": [0.01, 0.0, -0.02], "Si112": [-0.59, 1.78, 1.48], "Si117": [0.6, -1.78, 1.49], "Si92": [-1.79, -0.63, -1.5], "Si97": [1.83, 0.57, -1.49], "Si109": [-3.54, -1.21, -0.01], "Si110": [-1.23, 3.55, 0.02], "Ge106": [1.21, -3.58, -0.02], "Si107": [3.59, 1.22, -0.01], "Si82": [1.23, 2.41, -2.79], "Si127": [2.46, -1.19, 2.78], "Si90": [-2.45, 1.2, -2.79], "Si122": [1.24, 2.45, 2.77], "Si121": [-1.21, -2.44, 2.81], "Si130": [-2.42, 1.22, 2.82], "Si81": [-1.2, -2.46, -2.83], "Si87": [2.45, -1.24, -2.84]}}, "change of HSE06's formation energy in a cell of twice the area, eV": 0.01}, {"charge": "0", "formation_energy_eV": {"HSE06": 2.54, "HISS": 2.59, "r²SCAN": 2.46}, "in_HSE06": {"net_spin_moment_mu_B": 4, "atoms": [{"atom": "Fe241", "bonds_angstrom": {"Si117": 2.391, "Si112": 2.394, "Si92": 2.401, "Si97": 2.406}, "bond_angles_degrees": [105.2, 106.4, 107.5, 109.9, 114.0, 114.0], "iao_charge": 0.95}], "new_bonds_angstrom": {"Si92–Fe241": 2.4, "Si97–Fe241": 2.41, "Si112–Fe241": 2.39, "Si117–Fe241": 2.39}, "largest_move_of_a_host_atom_angstrom": {"within 5 Å": 0.1, "beyond": 0.05}, "hirshfeld_spins": {"Fe241": 3.47}, "hyperfine_couplings_MHz": [{"atom": "Fe241", "isotope": "Fe-57", "isotropic": -11.8, "principal_values": [-12.8, -12.2, -10.5]}, {"atom": "Si112", "isotope": "Si-29", "isotropic": -5.4, "principal_values": [-9.2, -3.9, -3.0]}, {"atom": "Si117", "isotope": "Si-29", "isotropic": -5.5, "principal_values": [-9.0, -4.3, -3.3]}, {"atom": "Si127", "isotope": "Si-29", "isotropic": -4.5, "principal_values": [-6.4, -3.8, -3.5]}], "localised_orbitals": [{"eV": 0.28, "spin": "up", "filling": 0.0, "share_on_the_near_atoms": 0.62, "largest_shares": {"Fe241": 0.14, "Si97": 0.1, "Si92": 0.08, "Si117": 0.06}}, {"eV": 1.09, "spin": "down", "filling": 0.0, "share_on_the_near_atoms": 0.57, "largest_shares": {"Fe241": 0.29}}, {"eV": 1.13, "spin": "down", "filling": 0.0, "share_on_the_near_atoms": 0.6, "largest_shares": {"Fe241": 0.32, "Si112": 0.05}}], "included_correction_for_periodic_images_eV": 0.0, "near_atoms_angstrom": {"Fe241": [0.0, 0.0, 0.0], "Si117": [0.68, -1.79, 1.44], "Si112": [-0.65, 1.81, 1.43], "Si92": [-1.81, -0.57, -1.47], "Si97": [1.85, 0.51, -1.45], "Si109": [-3.56, -1.19, -0.02], "Si107": [3.61, 1.2, -0.01], "Si110": [-1.25, 3.6, 0.03], "Si82": [1.23, 2.37, -2.74], "Ge106": [1.23, -3.63, -0.01], "Si121": [-1.16, -2.41, 2.77], "Si122": [1.21, 2.43, 2.74], "Si81": [-1.21, -2.42, -2.8], "Si130": [-2.43, 1.24, 2.82], "Si127": [2.48, -1.22, 2.79], "Si90": [-2.49, 1.22, -2.79], "Si87": [2.46, -1.26, -2.84]}}, "change of HSE06's formation energy in a cell of twice the area, eV": 0.01, "higher_forms_without_the_electronic_search": {"HSE06": [{"eV_higher": 0.73, "net_spin_moment_mu_B": 0, "new_bonds_angstrom": {"Si92–Fe241": 2.27, "Si97–Fe241": 2.26, "Si112–Fe241": 2.27, "Si117–Fe241": 2.25}}], "r²SCAN": [{"eV_higher": 0.07, "net_spin_moment_mu_B": 4, "new_bonds_angstrom": {"Si92–Fe241": 2.37, "Si97–Fe241": 2.37, "Si112–Fe241": 2.37, "Si117–Fe241": 2.36}}, {"eV_higher": 1.48, "net_spin_moment_mu_B": 0, "new_bonds_angstrom": {"Si81–Fe241": 2.62, "Si87–Fe241": 2.62, "Si92–Fe241": 2.33, "Si97–Fe241": 2.33, "Ge106–Fe241": 2.35, "Si117–Fe241": 2.28}, "broken_bonds_angstrom": {"Ge106–Si117": 2.95}}]}}, {"charge": "−1", "formation_energy_eV": {"HSE06": 2.74, "HISS": 2.88, "r²SCAN": 2.69}, "in_HSE06": {"net_spin_moment_mu_B": 5, "atoms": [{"atom": "Fe241", "bonds_angstrom": {"Si117": 2.388, "Si112": 2.393, "Si92": 2.393, "Si97": 2.394}, "bond_angles_degrees": [106.8, 108.4, 109.2, 110.6, 110.8, 111.1], "iao_charge": 1.03}], "new_bonds_angstrom": {"Si92–Fe241": 2.39, "Si97–Fe241": 2.39, "Si112–Fe241": 2.39, "Si117–Fe241": 2.39}, "largest_move_of_a_host_atom_angstrom": {"within 5 Å": 0.04, "beyond": 0.02}, "hirshfeld_spins": {"Fe241": 3.71}, "hyperfine_couplings_MHz": [{"atom": "Si117", "isotope": "Si-29", "isotropic": -10.9, "principal_values": [-16.1, -8.4, -8.3]}, {"atom": "Si97", "isotope": "Si-29", "isotropic": -8.2, "principal_values": [-13.0, -5.8, -5.7]}, {"atom": "Si112", "isotope": "Si-29", "isotropic": -8.1, "principal_values": [-12.8, -5.8, -5.8]}, {"atom": "Si92", "isotope": "Si-29", "isotropic": -7.8, "principal_values": [-12.5, -5.5, -5.4]}], "included_correction_for_periodic_images_eV": 0.04, "near_atoms_angstrom": {"Fe241": [0.0, 0.0, -0.02], "Si117": [0.62, -1.81, 1.41], "Si112": [-0.61, 1.83, 1.4], "Si92": [-1.83, -0.63, -1.43], "Si97": [1.86, 0.57, -1.41], "Si109": [-3.61, -1.22, -0.04], "Si110": [-1.23, 3.62, 0.03], "Ge106": [1.21, -3.65, 0.0], "Si107": [3.65, 1.22, -0.03], "Si82": [1.26, 2.38, -2.75], "Si122": [1.22, 2.45, 2.74], "Si130": [-2.39, 1.24, 2.78], "Si121": [-1.17, -2.44, 2.77], "Si127": [2.44, -1.22, 2.75], "Si90": [-2.46, 1.18, -2.76], "Si81": [-1.23, -2.43, -2.8], "Si87": [2.44, -1.22, -2.8]}}, "change of HSE06's formation energy in a cell of twice the area, eV": 0.0, "higher_forms_without_the_electronic_search": {"HSE06": [{"eV_higher": 0.13, "net_spin_moment_mu_B": 3, "new_bonds_angstrom": {"Si92–Fe241": 2.37, "Si97–Fe241": 2.38, "Si112–Fe241": 2.38, "Si117–Fe241": 2.37}}], "r²SCAN": [{"eV_higher": 0.07, "net_spin_moment_mu_B": 3, "new_bonds_angstrom": {"Si92–Fe241": 2.33, "Si97–Fe241": 2.33, "Si112–Fe241": 2.33, "Si117–Fe241": 2.32}}, {"eV_higher": 0.08, "net_spin_moment_mu_B": 1, "new_bonds_angstrom": {"Si92–Fe241": 2.27, "Si97–Fe241": 2.27, "Si112–Fe241": 2.27, "Si117–Fe241": 2.25}}]}}, {"charge": "−2", "formation_energy_eV": {"HSE06": 3.62, "HISS": 3.84, "r²SCAN": 3.39}, "in_HSE06": {"net_spin_moment_mu_B": 4, "atoms": [{"atom": "Fe241", "bonds_angstrom": {"Si117": 2.364, "Si97": 2.371, "Si92": 2.372, "Si112": 2.374}, "bond_angles_degrees": [106.4, 108.3, 109.2, 110.8, 110.9, 111.2], "iao_charge": 0.9}], "new_bonds_angstrom": {"Si92–Fe241": 2.37, "Si97–Fe241": 2.37, "Si112–Fe241": 2.37, "Si117–Fe241": 2.36}, "largest_move_of_a_host_atom_angstrom": {"within 5 Å": 0.04, "beyond": 0.03}, "hirshfeld_spins": {"Fe241": 3.34}, "hyperfine_couplings_MHz": [{"atom": "Fe241", "isotope": "Fe-57", "isotropic": -12.2, "principal_values": [-17.1, -16.0, -3.6]}, {"atom": "Si92", "isotope": "Si-29", "isotropic": 8.9, "principal_values": [8.5, 9.0, 9.2]}, {"atom": "Si97", "isotope": "Si-29", "isotropic": 8.8, "principal_values": [8.4, 8.9, 9.1]}, {"atom": "Si112", "isotope": "Si-29", "isotropic": 8.1, "principal_values": [7.7, 8.3, 8.5]}], "localised_orbitals": [{"eV": -0.27, "spin": "down", "filling": 1.0, "share_on_the_near_atoms": 0.75, "largest_shares": {"Fe241": 0.56}}, {"eV": 0.39, "spin": "up", "filling": 1.0, "share_on_the_near_atoms": 0.61, "largest_shares": {"Fe241": 0.14, "Si112": 0.08, "Si92": 0.07, "Si97": 0.07}}, {"eV": 0.56, "spin": "up", "filling": 1.0, "share_on_the_near_atoms": 0.65, "largest_shares": {"Fe241": 0.14, "Si92": 0.09, "Si117": 0.08, "Si97": 0.08}}, {"eV": 0.63, "spin": "up", "filling": 1.0, "share_on_the_near_atoms": 0.64, "largest_shares": {"Fe241": 0.14, "Si117": 0.09, "Si97": 0.08, "Si112": 0.07}}], "included_correction_for_periodic_images_eV": 0.17, "near_atoms_angstrom": {"Fe241": [0.0, 0.0, -0.02], "Si117": [0.61, -1.78, 1.4], "Si112": [-0.6, 1.81, 1.39], "Si92": [-1.81, -0.62, -1.42], "Si97": [1.85, 0.57, -1.4], "Si109": [-3.6, -1.21, -0.05], "Si110": [-1.23, 3.62, 0.05], "Ge106": [1.2, -3.64, 0.02], "Si107": [3.65, 1.21, -0.04], "Si82": [1.28, 2.37, -2.75], "Si122": [1.2, 2.45, 2.74], "Si121": [-1.15, -2.44, 2.77], "Si130": [-2.38, 1.25, 2.78], "Si127": [2.43, -1.24, 2.75], "Si90": [-2.47, 1.17, -2.76], "Si81": [-1.24, -2.42, -2.79], "Si87": [2.45, -1.2, -2.8]}}, "change of HSE06's formation energy in a cell of twice the area, eV": 0.01, "higher_forms_without_the_electronic_search": {"HSE06": [{"eV_higher": 0.52, "net_spin_moment_mu_B": 2, "new_bonds_angstrom": {"Si92–Fe241": 2.31, "Si97–Fe241": 2.31, "Si112–Fe241": 2.31, "Si117–Fe241": 2.29}}], "r²SCAN": [{"eV_higher": 0.08, "net_spin_moment_mu_B": 2, "new_bonds_angstrom": {"Si92–Fe241": 2.27, "Si97–Fe241": 2.26, "Si112–Fe241": 2.27, "Si117–Fe241": 2.25}}, {"eV_higher": 0.32, "net_spin_moment_mu_B": 0, "new_bonds_angstrom": {"Si92–Fe241": 2.22, "Si97–Fe241": 2.22, "Si112–Fe241": 2.23, "Si117–Fe241": 2.24}}, {"eV_higher": 1.65, "net_spin_moment_mu_B": 0, "new_bonds_angstrom": {"Si81–Fe241": 2.55, "Si87–Fe241": 2.56, "Si92–Fe241": 2.26, "Si97–Fe241": 2.26, "Ge106–Fe241": 2.56, "Si117–Fe241": 2.27}}]}}], "charges_tried_and_not_held": {"HSE06": {"+2": "a hole lay in the stack's own filled states, wholly or in part", "−3": "an electron lay in the stack's own empty states, wholly or in part"}, "TASK": {"+1": "a hole lay in the stack's own filled states, wholly or in part"}, "r²SCAN": {"+4": "a hole lay in the stack's own filled states, wholly or in part", "+3": "a hole lay in the stack's own filled states, wholly or in part", "+2": "a hole lay in the stack's own filled states, wholly or in part", "+1": "a hole lay in the stack's own filled states, wholly or in part", "−3": "an electron lay in the stack's own empty states, wholly or in part", "−4": "an electron lay in the stack's own empty states, wholly or in part"}}, "agreement_of_the_functionals": {"formation_energies_of_one_sign": "4 of 4"}, "run_times": ["r²SCAN relaxation in our DFT code (240 atoms): 38 s on 16 vCPUs (AMD EPYC).", "search of the defect's forms with the learned potential PET-MAD, 2 runs (240 atoms): 156 to 221 s each on 16 vCPUs (AMD EPYC, Intel Xeon).", "r²SCAN single point with a search for lower states in our DFT code (240 atoms): 121 s on 16 vCPUs (AMD EPYC).", "r²SCAN rough single points on the proposed forms in our DFT code, 4 runs (240 atoms): 39 to 180 s each on 16 vCPUs (AMD EPYC 9755, Intel Xeon 6975P-C).", "r²SCAN relaxation in our DFT code, 32 runs (240 atoms): 13 to 46 s each on one H100.", "relaxations with a learned potential, and not DFT, 6 runs (240 atoms): 6 to 12 s each on one shared H100.", "r²SCAN single point with a search for lower states in our DFT code, 3 runs (240 atoms): 32 to 39 s each on one H100.", "HSE06 relaxation in our DFT code, 2 runs (240 to 480 atoms): 15 to 34 s each on one H200.", "HSE06 single point with a search for lower states in our DFT code (240 atoms): 36 s on one H200.", "HSE06 relaxation in our DFT code, 13 runs (240 to 480 atoms): 19 to 177 s each on one H100.", "HSE06 single point with a search for lower states in our DFT code, 7 runs (240 atoms): 129 to 197 s each on one H100.", "HISS single point with a search for lower states in our DFT code, 4 runs (240 atoms): 200 to 295 s each on one H100.", "HISS single point with a search for lower states in our DFT code (240 atoms): 59 s on one H200.", "TASK single point with a search for lower states in our DFT code, 4 runs (240 atoms): 18 to 30 s each on one H100.", "TASK single point with a search for lower states in our DFT code (240 atoms): 140 s on 16 vCPUs (AMD EPYC)."]}